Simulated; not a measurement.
{"formula": "CsSm(CO3)2", "space_group": "C2/c", "property": "point defect", "of": {"defect": "N on O's site", "site": ["O", "8f", 0.0855, 0.3811, 0.0971]}, "method": {"name": "r²SCAN supercell at one k-point, searched from several starting structures in PBEsol, corrected for its size, and set against HSE06's band edges", "program": "VASP 6.6.1, with our DFT code for the band edges and the permittivity, our DFT code for the search for higher spins, and pydefect 0.10.1 for the correction", "known_error": "Twenty-four acceptors' levels were 0.26 eV from measured ones on average, and mostly too deep; formation energies were 0.5 eV off for Schottky and Frenkel pairs, nearly all in halides, and a like calculation of neutral oxygen vacancies was 0.8 eV off."}, "notes": ["Aligned by the mean electrostatic potential, HSE06's valence-band top lies 0.86 eV below r²SCAN's, and its conduction-band bottom 0.42 eV above r²SCAN's, whose gap is 4.76 eV with the supercell's settings. The 4f electrons of Sm are held in the core, so any band edge, level or trapping that they would bring is left out. Unless it is said below, a deep level stays put while those edges move, so its depth changes by that edge's shift.", "The remaining notes are on the crystal's structure and ground state.", "Sm is calculated as trivalent, with its 4f electrons held in the core, so their moment and levels are left out. Its PAW file is pslibrary's, regenerated with an added f projector that was set by agreement with VASP.", "Sm's empty 4f level may really lie below the conduction band, and narrow the gap.", "The gap in r²SCAN is usually too narrow, unless a real 4f level lies inside it."], "caution": "The crystal's structure or ground state is in some doubt; see the notes after the results.", "structure": {"cell": {"a": 9.132, "b": 9.396, "c": 7.411, "beta": 111.13}, "sites": [["Cs", "4e", 0, 0.1, 0.25], ["Sm", "4e", 0, 0.5951, 0.25], ["C", "8f", 0.2207, 0.3739, 0.2401], ["O", "8f", 0.0855, 0.3811, 0.0971], ["O", "8f", 0.1779, 0.2202, 0.753], ["O", "8f", 0.2438, 0.4671, 0.3742]], "relaxed_in": "r²SCAN", "starting_structure": "a calculated one from the Alexandria database"}, "values": {"host_band_gap_eV": 6.05, "stable_charges": [1, 0, -1], "transition_levels": [{"charges": "+1/0", "above_valence_band_eV": null, "below_conduction_band_eV": null}, {"charges": "0/-1", "above_valence_band_eV": 2.74, "below_conduction_band_eV": 3.31}], "formation_energy_with_fermi_level_at_valence_band_top_eV": {"+1": null, "0": 2.82, "-1": 5.55}, "formation_energy_with_fermi_level_in_mid_gap_eV": 2.53, "growth_for_these_energies": {"favours_the_defect": "most", "chemical_potentials_from_elements_at_0_K_eV": {"N": -1.03, "O": -2.62}, "in_equilibrium_with": ["elemental C", "N₂ gas at 1000 K and 1 bar", "solid Cs₂CO₃ from the Materials Project", "solid Sm₂O₂(CO₃) (structure by analogy)"]}, "unpaired_electrons": {"+1": null, "0": 1, "-1": 0}, "capture_of_a_carrier": {"charge_before": 0, "captures": "electron", "zero_phonon_line_eV": 3.31, "relaxation_energy_eV": null, "mean_phonon_energy_meV": null, "huang_rhys_factor": null, "classical_barrier_to_nonradiative_capture_eV": null, "emission_peak_if_radiative_eV": null, "emission_width_at_300_K_eV": null}}, "ground_state": {"method": "r²SCAN", "program": "our DFT code", "energy_above_hull_meV_per_atom": 13, "magnetic_order_without_4f_moments": "none"}, "notes_on_the_results": {"notes": ["Charges from +1 to −1 were calculated, in a supercell of 80 atoms whose images lie 9.5 Å apart. There, at one mean-value k-point, away from Γ, VASP relaxed eleven defect structures with PBEsol, and then, with r²SCAN, the best at each charge that the defect held. A relaxation stops, often at its first step in the second functional, once it is predicted to gain under 4 meV more in the first or 8 meV in the second, and that gain is counted. One that runs out of steps may have up to 50 meV left. The size correction (after Kumagai and Oba) uses a static permittivity of 7.7 to 8.0 by axis. Of three sites it is on the one that is lowest at a charge of −1, by 0.15 and 0.41 eV in PBEsol. Its other charges were started only there, and on another site its levels may differ.", "At a charge of −1, it has 1 C at 1.31 Å, where O had 1 C at 1.31 Å. At a charge of 0, with one unpaired electron and 70% of the atoms' spin on one N, it has 1 C at 1.31 Å, where O had 1 C at 1.31 Å. At a charge of +1, with two unpaired electrons and 67% of the atoms' spin on one N, it has 1 C at 1.38 Å, where O had 1 C at 1.31 Å, and lies 0.4 Å off the site.", "Where a closed shell's last filled and first empty orbitals lay close in energy and were at least partly localised, our DFT code relaxed it in r²SCAN both without spin and as a triplet. For the charge of +1, where they lay 0.21 eV apart, the triplet was then relaxed in VASP too, and there it lies 0.36 eV lower than the closed shell, and so takes its place. No state with opposed spins and no net moment was sought.", "At a charge of 0 the defect can capture an electron from the conduction-band bottom, which frees 3.31 eV. The energy that the atoms then give to phonons is too sensitive to the small forces that were left on the initial structure, so it isn't given, and nor is what follows from it. Any error in HSE06's gap passes into these energies. The electron is taken from its band's edge, though by this method it first traps itself in this crystal, by 0.79 eV, which would lower the zero-phonon line by as much.", "N₂ and O₂ are taken as no richer than at 1000 K and 1 bar, and all else is at 0 K. With the Fermi level less than 0.49 eV below the conduction-band bottom its energy is below zero, so it would form until it had pushed the Fermi level back.", "The level (+1/0) lies inside r²SCAN's own valence band, and would leave the gap if it moved with that edge to HSE06's. By this method, the last hole at a charge of +1 is bound hardly more deeply, if at all, than one that traps itself in the perfect crystal, which gains 0.92 eV with its self-interaction avoided. So it may belong or pass to the host, and that charge may not be stable. Each charge's spin was chosen at a k-point that splits degenerate levels, and in PBEsol unless another came close there or a triplet was run as above, so a higher one may be the true one. Only the nearest neighbours are listed, so longer bonds may be left out. HSE06 often makes so wide a gap too narrow, by a few tenths of an eV or, in the widest, by over 2 eV, so levels may lie further from one edge or both than is given, and one just inside the true gap may be missed. The edges' error also passes into the formation energies of charged states, and of those with a shallow or localised carrier.", "With two or more holes, this defect may have a lower structure than the search found, since the atoms around it can then bond or move in more ways than were tried. So the values that this is likeliest to change aren't given, and the others are for the structures that were found.", "The remaining notes are on the crystal's structure and ground state.", "The crystal lies 13 meV per atom above another structure of this formula, one built by analogy with a form of CsPrC₂O₆, in space group P-1."]}, "run_times": {"this_property": ["Our DFT code, r²SCAN single point (20 atoms, 36 k-points): 16 s on 4 vCPUs (Intel Xeon).", "Our DFT code, HSE06 single point with band energies (20 atoms, 18 k-points, bands at 1 k-point): 37 s on 16 vCPUs (AMD EPYC).", "Our DFT code, r²SCAN single point with band energies (20 atoms, 63 k-points, bands at 4 k-points): 33 s on 4 vCPUs (Intel Xeon).", "Our DFT code, r²SCAN DFPT Γ-point phonons, permittivity and Born charges with their ground state (20 atoms, 36 k-points): 3.6 min on 16 vCPUs (AMD EPYC).", "pydefect, finite-size charge corrections, 14 runs: 2 to 4 s each on 4 vCPUs, summing to 41 s.", "Our DFT code, r²SCAN relaxation of a supercell's atoms, to compare its spins, 2 runs (80 atoms, 1 k-point): 89 s (3 steps) and 8.2 min (spin-polarised, 6 steps) on 4 vCPUs (Intel Xeon).", "Its runs, timed or not, include those on the perfect crystal, and any on an element, but not those behind its hull of competing phases."]}}